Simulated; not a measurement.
{"formula": "RbK2Cu3Sb2", "space_group": "R-3m", "property": "spin–orbit splittings at the band edges", "method": {"name": "r²SCAN with spin–orbit coupling", "program": "dft", "known_error": "In our tests on 11 semiconductors with no atom heavier than tellurium, r²SCAN's split-off energies were typically 5% under the measured ones (in Carrier and Wei, arXiv:cond-mat/0403409), while its gaps are usually too narrow, and its spin splittings have had only one test against measurement (Sakano et al., arXiv:1205.3005)."}, "notes": ["The bands, and so the gap, were made self-consistent with spin–orbit coupling, with no atom moved.", "The crystal has an inversion, which with time reversal keeps every level twofold, so no band's spins are split.", "Coordinates of k are in the reciprocal axes of the conventional cell.", "The remaining notes are on the crystal's structure and ground state.", "The gap in r²SCAN+rVV10 is typically 20 to 30% too narrow, by our tests."], "values": {"r²SCAN_gap_without_the_coupling_eV": 1.36, "r²SCAN_gap_with_the_coupling_eV": 1.31, "valence_top_at": "zone-boundary point k = (0, 0, 1.5)", "conduction_bottom_at": "zone-boundary point k = (0, 0, 1.5)", "valence_spin_splitting_meV": 0, "valence_spin_splitting_coefficient_α_eV_Å": 0, "conduction_spin_splitting_meV": 0, "conduction_spin_splitting_coefficient_α_eV_Å": 0}, "structure": {"cell": {"a": 5.981, "c": 21.735}, "sites": [["Rb", "3a", 0, 0, 0], ["K", "6c", 0, 0, 0.4157], ["Cu", "9d", 0.5, 0, 0.5], ["Sb", "6c", 0, 0, 0.2505]], "relaxed_in": "r²SCAN+rVV10", "starting_structure": "a guess, made by putting other elements into a known structure and scaling its cell"}, "ground_state": {"method": "r²SCAN+rVV10", "program": "dft", "energy_above_hull_meV_per_atom": 77, "magnetic_order": "none"}, "notes_on_the_results": {"notes": ["Without the coupling, neither edge is a threefold level that lies clear of the other bands, so no split-off energy is given."]}, "run_times": {"this_property": ["r²SCAN single point, 2 runs (8 atoms): 6 s (50 k-points) and 15 s (196 k-points) on 4 vCPUs (Intel Xeon).", "r²SCAN single point with band energies, 2 runs (8 atoms, 50 k-points): 16 s (bands at 49 k-points) and 19 s (bands at 37 k-points) on 4 vCPUs (Intel Xeon).", "r²SCAN+SOC single point with band energies (8 atoms, 50 k-points, with a search for the band edges over many further k-points): 9 s on 16 vCPUs (Intel Xeon).", "Together these used 6.1 vCPU-minutes."]}}